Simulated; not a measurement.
{"formula": "AgCu2F6", "space_group": "P2_1/c", "property": "band gap", "method": {"name": "HSE06, without phonons or spin–orbit coupling", "program": "dft", "known_error": "In our tests on 44 magnetic insulators of 3d metals, HSE06 missed the measured gap, mostly an edge of absorption, by 0.7 eV on average, and was usually too wide."}, "notes": ["Whether the gap is direct is judged in the zone of the magnetic cell, which is twice as large as the crystal's primitive cell and folds its bands.", "Excitations within a partly filled d shell can absorb light far below this gap.", "The remaining notes are on the crystal's structure and ground state.", "r²SCAN can choose the wrong magnetic order, or give one to a crystal that really has none."], "caution": "The crystal's structure or ground state is in some doubt; see the notes after the results.", "values": {"band_gap_eV": 2.78, "gap_type": "indirect", "least_direct_gap_eV": 2.86, "sizes_of_the_largest_moments_within_atomic_spheres_μB": {"Cu": 0.81, "Ag": 0.62}}, "structure": {"cell": {"a": 4.755, "b": 4.683, "c": 10.713, "beta": 108.1}, "sites": [["Ag", "2a", 0, 0, 0], ["Cu", "4e", 0.3371, 0.0031, 0.3306], ["F", "4e", 0.0591, 0.2106, 0.8346], ["F", "4e", 0.2869, 0.6756, 0.9823], ["F", "4e", 0.4147, 0.198, 0.1885]], "relaxed_in": "r²SCAN", "starting_structure": "a calculated one from the Alexandria database"}, "ground_state": {"method": "r²SCAN", "program": "dft", "energy_above_hull_meV_per_atom": 15, "band_gap_eV": 0.61, "magnetic_order": "antiferromagnetic"}, "notes_on_the_results": {"notes": ["The remaining notes are on the crystal's structure and ground state.", "The crystal's relaxation began in space group P4_2/mnm with 18 atoms in the primitive cell, and didn't keep that symmetry.", "Against the structure on which the magnetic orders were first compared, the lowest one's relaxation strains the crystal by up to 7.1% and shifts atoms by up to 0.19 Å."]}, "run_times": {"this_property": ["HSE06 single point with band energies (36 atoms, 18 k-points, bands at 9 k-points, spin-polarised): 73 s on 32 vCPUs (AMD EPYC)."]}}